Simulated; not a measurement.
{"formula": "LaCu8Zn4", "space_group": "I4/mmm", "property": "optical response and colour of a metal", "method": {"name": "r²SCAN", "program": "dft", "known_error": "In our tests on 21 metals, its reflectance near 633 nm missed the measured one by 4 percentage points in the median, but by 19 to 28 in copper, TiN and AuAl₂, and in an earlier test by 38 in VN."}, "notes": ["The spectrum is that of independent particles, without local fields or spin–orbit coupling. The free electrons' damping isn't calculated, but taken as 0.1 eV. The transitions between bands are smeared by 0.1 eV, and their lifetimes, which would smooth peaks and dips, are left out.", "A reflectance is a flat surface's at normal incidence, and the colour is that of its mirror reflection in daylight. They and ε are means over polarisations. The film is free-standing and has that mean ε, and the sunlight is AM1.5G. The sphere is far smaller than the wavelength, and a value for a range is a mean over photon energy.", "r²SCAN puts the filled d bands of Cu too high, so any transitions from them begin too low, in a true metal by some tenths of an eV. r²SCAN misplaces the f levels of La, so the transitions from or to them are unreliable.", "The lowest plasmon is taken as the first energy at which ε₁ rises through zero with an ε₂ under 2, or under 5 if that zero is sharp. The strongest peak of energy loss can lie far higher. Over 8 eV ε₁ often grazes zero, so the plasmon can be many eV wide, and another zero could have counted. Its energy hasn't been tested against measurement."], "structure": {"cell": {"a": 8.712, "c": 4.839}, "sites": [["La", "2a", 0, 0, 0], ["Cu", "8i", 0.3588, 0, 0], ["Cu", "8j", 0.2639, 0.5, 0], ["Zn", "8f", 0.25, 0.25, 0.25]], "relaxed_in": "r²SCAN", "starting_structure": "a calculated one from the Alexandria database"}, "values": {"unscreened_plasma_energy_of_free_electrons_eV": 5.05, "least_unscreened_plasma_energy_over_polarisations_eV": 4.55, "polarisation_of_plasmon_and_onset": "across c", "lowest_plasmon_eV": 12.31, "interband_onset_eV": null, "reflectance_percent": {"450 nm": 57, "550 nm": 64, "633 nm": 74, "650 nm": 75}, "permittivity_at_633_nm": {"ε1": -15, "ε2": 13}, "interband_ε2": {"0.5 eV": 100, "0.75 eV": 86, "1 eV": 52, "1.25 eV": 30, "1.5 eV": 22, "2 eV": 12, "3 eV": 9.6, "5 eV": 6.2}, "plasmonic_quality_−ε1/ε2_at_633_nm": 1.1, "colour_CIELAB": {"L*": 85, "a*": 5, "b*": 7, "C*": 9}, "sunlight_absorbed_by_an_opaque_piece_percent": 27, "daylight_through_a_10_nm_film_percent": 32, "width_of_hyperbolic_range_eV": 0.0, "absorption_of_a_small_sphere_in_water_um2_per_um3": {"400 to 700 nm": 21, "700 to 1350 nm": 2.8}, "mean_interband_ε2_from_800_to_2500_nm": 55}, "ground_state": {"method": "r²SCAN", "program": "dft", "energy_above_hull_meV_per_atom": 62, "magnetic_order": "none"}, "notes_on_the_results": {"notes": ["The free electrons' plasma energy is 5.05 eV (5.3 across c and 4.6 along c). The plasmon is given for light polarised across c, where the crystal conducts best. With the transitions between bands, the lowest plasmon lies at 12.31 eV, where that polarisation's ε₁ rises through zero and ε₂, with the free electrons' part, is 1.1.", "For light polarised across c, the ε₂ of the transitions between bands is already over 1 at 0.3 eV, the lowest energy that is looked at, so no onset is given. A clear window, in which it stays under 1 just above the plasmon, is looked for only where the plasmon lies under 5 eV.", "At 633 nm, depending on the polarisation, it reflects 76% across c and 71% along c, a contrast of 4 points by the unrounded values.", "The absorption of a small sphere of it in water has no strong, clear peak between 0.5 and 5 eV, but rises to 83 μm² per μm³ by 5 eV. The sphere's plasmon needs ε₁ near −3.5 and a small ε₂."]}, "run_times": {"this_property": ["r²SCAN single point with independent-particle optics (13 atoms, 320 k-points, 80-point k-mesh for the optics, 176 bands, k·p interpolation between the k-points): 2.4 min on 4 vCPUs (Intel Xeon)."]}}